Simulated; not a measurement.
{"formula": "Ti3MoZn2", "space_group": "P4/mmm", "property": "magnetic ground state among collinear orders", "method": {"name": "r²SCAN", "program": "dft", "known_error": "On metals with no moment on V to Ni or in an f shell in our tests, it told rightly whether a magnet has a net moment or is an antiferromagnet in 4 of 7, gave moments to 7 of 18 that have no magnetic order, and made weak magnets' moments several times too large. Its competing phases and elements may have used any of our builds. Put on one zero, their energies agreed within 0.13 meV per atom in nine of ten, but about one magnetic run in fifty ended in another state."}, "notes": ["The moments are spins alone, and a site's is that within a sphere whose radius is about 0.4 of its atom's shortest bond.", "A label such as Ti1 counts that element's sites, in the structure's order.", "r²SCAN can give a metal moments that are too large, or that the real one lacks, and can choose the wrong order."], "caution": "Some of these results are doubtful; see the notes after them.", "structure": {"cell": {"a": 3.194, "c": 9.179}, "sites": [["Ti", "1a", 0, 0, 0], ["Ti", "2g", 0, 0, 0.3404], ["Mo", "1d", 0.5, 0.5, 0.5], ["Zn", "2h", 0.5, 0.5, 0.1704]], "relaxed_in": "r²SCAN", "starting_structure": "a calculated one from the Alexandria database"}, "values": {"magnetic_order": "antiferromagnetic", "kind_of_order_is_decided_in_this_method": true, "net_moment_μB_per_formula_unit": 0.0, "site_moments_μB": {"Ti1": [0.62, -0.62], "Ti2": [0.04, -0.04]}, "list_of_orders": [{"order": "the ground state's order (spins opposed in half of the Ti1–Ti1 pairs at 3.20 Å and all at 9.14 Å)", "energy_meV_per_magnetic_atom": -10.2}, {"order": "spins opposed in all of the Ti1–Ti1 pairs at 3.20 Å and all at 9.14 Å (0.3 μB on Ti)", "energy_meV_per_magnetic_atom": -3.1}, {"order": "no moments", "energy_meV_per_magnetic_atom": 0}, {"order": "parallel spins (0.5 μB on Ti)", "energy_meV_per_magnetic_atom": 0.9}]}, "ground_state": {"method": "r²SCAN", "program": "dft", "energy_above_hull_meV_per_atom": 12}, "notes_on_the_results": {"notes": ["By their coarse meshes of k-points, the list's energies can be several meV off.", "Another structure of this formula, one built by analogy with a form of Hf₃MoZn₂, in space group Cmmm, lies 10 meV per atom below the crystal.", "Spins are opposed in half of the Ti1–Ti1 pairs at 3.19 Å and in all at 4.52 Å. The spins form alternating (101) layers, 3.0 Å apart.", "This is the lowest state found from nine collinear starts. The list's distances and energies, per magnetic atom, are from rougher runs with fewer k-points, on the structure relaxed from parallel spins. With the two compared states relaxed and with the full k-points, this state lies 14.0 meV per magnetic atom below parallel spins. The list leaves out further states, from +3.3 up. The atoms that count as magnetic here are 1/3 of the Ti.", "In its magnetic order, a distortion strains the crystal by up to 0.6%, which is averaged out in the structure that is given."]}}